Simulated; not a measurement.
{"formula": "NiPS3", "space_group": "C2/m", "property": "relaxed structure and ground state", "method": {"name": "RPBE", "program": "dft", "in_general": "The crystal is relaxed with density functional theory in a plane-wave PAW code, using RPBE, a GGA functional, with spin. DFT starts from a learned potential's guess (PET-MAD or PET-OMat) where that lies near the starting structure, and from the starting structure too where the guess goes far. A few collinear magnetic orders are tried wherever a moment survives, and the relaxation keeps the starting symmetry unless such an order lowers it. All this is at 0 K, for perfectly ordered crystals, without zero-point energy, spin–orbit coupling, a Hubbard U or long-range dispersion forces."}, "caution": "Some of these results are doubtful; see the notes after them.", "values": {"volume_Å3_per_atom": 24.8, "density_g_per_cm3": 2.49, "formation_energy_eV_per_atom": -0.203, "band_gap_eV": 0.93, "least_direct_gap_eV": 1.01, "magnetic_order": "antiferromagnetic", "net_spin_moment_μB_per_formula_unit": 0.0, "largest_atomic_spin_moment_μB": 1.22}, "structure": {"cell": {"a": 5.906, "b": 10.224, "c": 8.639, "beta": 108.05}, "sites": [["Ni", "4g", 0, 0.1664, 0], ["P", "4i", 0.4395, 0, 0.8669], ["S", "4i", 0.2442, 0, 0.1874], ["S", "8j", 0.2555, 0.3295, 0.187]], "relaxed_in": "RPBE", "starting_structure": "a calculated one from the Materials Project", "before_relaxation": {"space_group": "C2/m", "cell": {"a": 5.82, "b": 10.084, "c": 6.896, "beta": 106.22}, "sites": [["Ni", "4g", 0, 0.1669, 0], ["P", "4i", 0.4448, 0, 0.8351], ["S", "4i", 0.2305, 0, 0.2293], ["S", "8j", 0.2492, 0.3271, 0.2292]]}}, "notes_on_the_results": {"notes": ["Relaxed NiPS₃: space group C2/m, 10 atoms in the primitive cell, 24.80 Å³ per atom, 2.49 g/cm³", "Neighbours: Ni has 6 S at 2.48 Å [NiS₆ octahedron, angles 86 to 96°]. P has 3 S at 2.06 Å and 1 P at 2.19 Å. S1 has 1 P at 2.06 Å and 2 Ni at 2.48 Å. S2 has 1 P at 2.06 Å and 2 Ni at 2.48 Å. The shortest Ni–Ni distance is 3.40 Å.", "The strongest bonds, judged by their lengths, form layers, and the shortest contact between those is S–S at 5.28 Å.", "DFT ends in this structure from a learned potential's guess, which lay near the starting structure.", "Formation energy: −0.203 eV per atom, from ferromagnetic fcc Ni (space group Fm-3m), black P (space group Cmce; measured enthalpies usually start from red P or else from white P, which lies higher) and orthorhombic S₈ (space group Fddd).", "Magnetism: antiferromagnetic, with no net moment. Spins are opposed in 1/3 of the Ni–Ni pairs at 3.41 Å. The moments within atomic spheres, whose radii are about 0.4 of each atom's shortest bond and so grow with it, are Ni ±1.22, S2 ±0.08 μB.", "This is the lowest state found from 16 collinear starts. On the structure relaxed from parallel spins, rougher runs with fewer k-points give the states these energies in meV per Ni, by the share of Ni–Ni pairs that are opposed: this order (1/3 at 3.42 Å and all at 8.40 Å), −87; 1/3 at 3.42 Å and half at 8.40 Å, −86; 1/3 at 3.42 Å and none at 8.40 Å, −86; all at 3.42 Å and all at 8.40 Å, −79; parallel, 0. With each relaxed and with the full k-points, this state lies 89 meV per Ni below parallel spins. The list leaves out further states, from −79 up.", "Band gap (RPBE): 0.93 eV, indirect. The least direct gap is 1.01 eV. That is in the zone of the magnetic cell, which is twice as large as the crystal's primitive cell and folds its bands."], "on_the_method": {"caveats": ["Its layers, chains or molecules are all but unbound in this functional, so its volume probably depends on where the relaxation stopped."]}}, "run_times": {"this_calculation": ["RPBE single point, 18 runs: from 4 s (10 atoms, 45 k-points, light settings) to 17 s (10 atoms, 180 k-points, spin-polarised, light settings) on 4 vCPUs (AMD EPYC), summing to 3.0 min.", "RPBE single point, 5 runs (20 atoms, spin-polarised, light settings): from 5 s (48 k-points) to 11 s (80 k-points) on 16 vCPUs, summing to 42 s.", "RPBE relaxation, 5 runs (spin-polarised): from 6 s (10 atoms, 81 k-points, 2 steps) to 51 s (10 atoms, 100 k-points, 14 steps) on 16 vCPUs, summing to 2.4 min.", "RPBE single point with band energies, 3 runs (20 atoms, 96 k-points, spin-polarised): from 9 s (bands at 10 k-points) to 73 s (bands at 108 k-points) on 16 vCPUs, summing to 1.9 min.", "Together these used 92 vCPU-minutes."]}}